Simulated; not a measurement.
{"fragment": "CHCOH", "formula": "C2H2O", "face": "η₂-CuAl(001)", "about": "Part of a network of reactions for the thermal atomic layer deposition of CuAl on itself. The slab was cut from the crystal at rev-vdW-DF2's lattice (a = 12.064, b = 4.085, c = 6.914 Å), and is 11.3 Å thick, with its lowest 70% of atoms held and Al and Cu outermost. That cell is monoclinic, with β = 124.9°. In rev-vdW-DF2 it had the lowest surface energy of 43 endings of 6 low-index faces that aren't polar, each in its smallest cell, at chemical potentials midway between those of the film's equilibria with its two neighbouring solids. In rev-vdW-DF2's tests of this slab with Cl, CO and an adatom, a finer k-mesh than the energies' moved an energy of adsorption by up to 0.02 eV (1.6%), a wider cell (where the site was the same) by 0.01 eV (1.1%), and more held layers by 0.05 eV (3.6%), where the percentages are of those energies' mean size. The film is taken to be this form of the crystal, though it may grow in another, or be amorphous.", "method": "Plane-wave PAW DFT. rev-vdW-DF2 made the structures and vibrations, from starts that learned potentials proposed, and r²SCAN+rVV10, optB88-vdW and RPBE are single points on those structures. optB88-vdW is close kin to rev-vdW-DF2, so their agreement shows little, and RPBE has no dispersion, so it binds large fragments too weakly. A star marks what is adsorbed. Each fragment is alone in its cell on a clean face, where a film that grows is crowded and rough. Energies are electronic, with no zero-point energy unless they say so. The slab is Al60Cu55, with its lowest 80 atoms held, in a cell of 1.23 nm² by 27.5 Å, with a dipole correction. Its k-mesh is 2×2 shifted for structures and 3×3 shifted for energies, which are extrapolated from a Gaussian smearing of 0.2 eV. Each energy had a search for lower electronic states. rev-vdW-DF2's also tested for a magnet, and the other methods have spin only where it found one. Free molecules and solids were relaxed in rev-vdW-DF2 too, in cells and meshes of their own, and each method has one cutoff for them and the slab. Atoms count as bonded within 1.22 times the sum of their covalent radii plus 0.1 Å, and hollows of different stacking aren't told apart. Wavenumbers are with the slab held still, so by the reduced mass the stretch of a bond to one of its atoms is too low, by up to about half where that atom is much the lighter.", "search": "The learned potential PET-MAD relaxed 112 starts, which were made by docking it at random sites. It then tried 64 changes to the lowest. Another learned potential relaxed 144 more starts. DFT relaxed 5 of the proposed structures.", "known_errors": ["Against 9 binding energies of H, O and small molecules on Ru, Rh and Ir, derived from measurements, the mean absolute error was 0.33 eV (29% of the mean size) in rev-vdW-DF2, 0.49 (43%) in r²SCAN+rVV10, 0.33 (29%) in optB88-vdW and 0.29 (25%) in RPBE. In rev-vdW-DF2, all of them were too strong. RPBE's error is mostly that of NH₃ and two alkanes, which it binds too weakly or not at all. In rev-vdW-DF2, 7 differences between them of over 0.2 eV (0.61 on average) were 25% off, and 100% had the right sign. So rev-vdW-DF2 missed our pass mark (0.2 eV and 25%, with differences under 50% off and 85% right in sign). Trends between faces are barely tested. No measured case had a halogen, a precursor or a large ligand, or was on Mo or a compound.", "A random 75 early fragments were searched again, about three times as hard and from another seed. In rev-vdW-DF2 that found a state over 0.1 eV lower (3% of a mean formation energy) in 6 of them, by at most 0.8 eV. The larger ones among them had had about 50 to 65 starts on PET-MAD, where later ones have 112."], "first_starts_that_became_something_else_on_PET-MAD": {"CHC* + OH*": 4}, "adsorption_energy_eV": {"reaction": "CHCOH(g) → CHCOH*", "rev-vdW-DF2": -2.61, "r²SCAN+rVV10": -2.65, "optB88-vdW": -2.74, "RPBE": -2.06, "range": "0.68 eV, 27% of their mean size (0.13 eV without RPBE)", "signs": "agree"}, "formation_energy_eV": {"reaction": "2 CH4(g) + H2O(g) → CHCOH* + 4 H2(g)", "rev-vdW-DF2": 2.89, "r²SCAN+rVV10": 3.34, "optB88-vdW": 2.69, "RPBE": 3.58, "range": "0.89 eV, 28% of their mean size (0.65 eV without RPBE)", "signs": "agree"}, "desorption": {"about": "Whole, by detailed balance with an ideal gas, assuming that every collision sticks with no barrier, on 15 sites a nm². It may react sooner. The adsorbate's atoms vibrate harmonically on a rigid slab, with imaginary modes and those under 50 cm⁻¹ raised to that, which understates the entropy of what is loosely bound.", "°C": [200, 300, 400], "rev-vdW-DF2_zero_point_change_on_adsorbing_eV": 0.08, "free_energy_of_adsorption_at_10_Pa_eV": {"rev-vdW-DF2": [-1.27, -1.0, -0.73], "r²SCAN+rVV10": [-1.31, -1.04, -0.77], "optB88-vdW": [-1.4, -1.13, -0.86], "RPBE": [-0.72, -0.45, -0.18]}, "log10_rate_constant_per_s": {"rev-vdW-DF2": [-9.4, -4.7, -1.4], "r²SCAN+rVV10": [-9.9, -5.1, -1.8], "optB88-vdW": [-10.8, -5.9, -2.4], "RPBE": [-3.6, 0.1, 2.7], "range": [7.2, 6.0, 5.1], "range_without_RPBE": [1.4, 1.2, 1.0]}}, "in_rev-vdW-DF2": {"bonded": "C to 1 Al (×2)", "bonds_to_the_slab_Å": {"C1–Al(s)": [1.97], "C3–Al(s)": [2.02]}, "own_bonds_Å": {"C1–H2": 1.11, "C1–C3": 1.36, "C3–O4": 1.38, "O4–H5": 0.98}, "bader_charge_e": -1.43, "bader_charges_e": {"C1": -0.75, "H2": -0.01, "C3": -0.12, "O4": -1.07, "H5": 0.53}, "work_function_eV": {"clean": 4.09, "with_it": 4.16}, "largest_move_of_a_slab_atom_Å": 0.51, "wavenumbers_cm-1": "51 159 188 249 353 390 531 674 747 1030 1084 1275 1434 2915 3532", "poses_and_their_eV_above_it_on_the_structures_mesh": [["C to 1 Al (×2)", 0.0], ["C to 2 Al; C to 1 Al", 0.01], ["C to 1 Al (×2); O to 1 Al", 0.11], ["C to 1 Al and 1 Cu (×2)", 0.13], ["C to 1 Al (×2); O to 1 Al", 0.16]], "structure_Å": "C1 0.00 0.00 1.99; H2 0.02 -0.51 2.97; C3 -0.21 1.34 1.97; O4 -0.39 2.09 3.11; H5 -0.33 1.50 3.89; Al(s) 0.07 -1.03 0.31; Al(s) -0.21 2.39 0.24"}, "run_times": ["a search for a fragment's poses with the learned potential PET-MAD (120 atoms): 821 s on 16 vCPUs (AMD EPYC).", "relaxations with a learned potential, and not DFT (120 atoms): 21 s on one shared H100.", "rev-vdW-DF2 relaxation of a slab, 6 runs (115 to 120 atoms): 100 to 452 s each on 16 vCPUs (AMD EPYC, Intel Xeon).", "rev-vdW-DF2 single point on a slab, with a search for lower electronic states, 4 runs (115 to 120 atoms): 61 to 1,895 s each on 16 vCPUs (AMD EPYC, Intel Xeon).", "r²SCAN+rVV10 single point on a slab, with a search for lower electronic states, 2 runs (115 to 120 atoms): 171 to 487 s each on 16 vCPUs (AMD EPYC, Intel Xeon).", "optB88-vdW single point on a slab, with a search for lower electronic states, 2 runs (115 to 120 atoms): 113 to 266 s each on 16 vCPUs (Intel Xeon).", "RPBE single point on a slab, with a search for lower electronic states, 2 runs (115 to 120 atoms): 43 to 175 s each on 16 vCPUs (AMD EPYC, Intel Xeon).", "rev-vdW-DF2 force constants of an adsorbate by finite differences in the DFT code (120 atoms): 730 s on 16 vCPUs (AMD EPYC)."]}